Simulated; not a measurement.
{"formula": "Li2AgTcCl8", "space_group": "C2/m", "property": "effective masses", "method": {"name": "r²SCAN without spin–orbit coupling or phonons, as the bare bands' conductivity masses, averaged over each edge's carriers at 300 K", "program": "The DFT code and BoltzTraP2 26.3.1", "known_error": "We have no test on magnets, whose masses depend strongly on the functional."}, "notes": ["A carrier's mass is the harmonic mean over directions.", "The distance to the next band is the least at one k-point, among the states within 0.1 eV of the edge.", "The moments are held in their order, which a real crystal may have lost at 300 K. Another order, even of nearly the same energy, can halve or double a heavy mass.", "Values are capped at 50 mₑ. A heavier mass is only rough, and the interpolation's noise can make it far too light.", "The remaining notes are on the crystal's structure and ground state.", "r²SCAN can choose the wrong magnetic order, or give one to a crystal that really has none."], "caution": "Some of these results are doubtful; see the notes after them.", "values": {"electron_mass_mₑ": 1.5, "electron_masses_by_direction_mₑ": {"along b": 0.61, "along c": 2.9, "normal to the bc plane": "over 50"}, "electron_density_of_states_mass_mₑ": 3.4, "effective_density_of_conduction_states_at_300_K_per_cm3": 1.5e+20, "distance_to_the_next_conduction_band_of_its_spin_eV": 0.88, "hole_mass_mₑ": 0.47, "hole_masses_by_direction_mₑ": {"along b": 0.21, "along c": 0.64, "normal to the bc plane": "over 50"}, "hole_density_of_states_mass_mₑ": 1.7, "effective_density_of_valence_states_at_300_K_per_cm3": 5.5e+19, "distance_to_the_next_valence_band_of_its_spin_eV": 0.31}, "structure": {"cell": {"a": 9.332, "b": 7.897, "c": 7.707, "beta": 95.07}, "sites": [["Li", "4i", 0.4577, 0, 0.7514], ["Ag", "2a", 0, 0, 0], ["Tc", "2c", 0, 0, 0.5], ["Cl", "4g", 0, 0.3047, 0], ["Cl", "4h", 0, 0.2999, 0.5], ["Cl", "4i", 0.1654, 0, 0.288], ["Cl", "4i", 0.1893, 0, 0.7233]], "relaxed_in": "r²SCAN", "starting_structure": "a calculated one from the Alexandria database"}, "ground_state": {"method": "r²SCAN", "program": "dft", "energy_above_hull_meV_per_atom": 41, "magnetic_order": "antiferromagnetic"}, "notes_on_the_results": {"notes": ["Electrons: 0.61 mₑ along b, 2.93 along c and 180 normal to the bc plane, with a harmonic mean of 1.50. Their density-of-states mass, with all bands and valleys, is 3.36 mₑ. At the edge's own wavevector, the next band of its spin lies 0.98 eV higher. Among the states within 0.1 eV of the edge, that vertical distance falls to about 0.88 eV.", "Holes: 0.21 mₑ along b, 0.64 along c and 110 normal to the bc plane, with a harmonic mean of 0.47. Their density-of-states mass, with all bands and valleys, is 1.68 mₑ. At the edge's own wavevector, the next band of its spin lies 0.41 eV lower. Among the states within 0.1 eV of the edge, that vertical distance falls to about 0.31 eV.", "The gap of these bands, 0.45 eV, is well under HSE06's, 1.36, so a light band's mass is probably too light.", "The magnetic cell is twice as large as the crystal's primitive cell. That folds the bands, so the next band can be the same one, brought from another wavevector.", "The remaining notes are on the crystal's structure and ground state.", "Without a U, the gap in r²SCAN of a compound with moments on an open d shell can be several times too narrow."]}, "run_times": {"this_property": ["r²SCAN single point with band energies, 6 runs (24 atoms, 72 k-points, spin-polarised): from 48 s (bands at 251 k-points) to 2.0 min (bands at 320 k-points) on 16 vCPUs, summing to 8.3 min.", "BoltzTraP2, band interpolation and Boltzmann transport (24 atoms, 6 bands, 635 irreducible k-points): 21 s on 4 vCPUs (AMD EPYC).", "Together these used 2.2 vCPU-hours."]}}